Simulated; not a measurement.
{"formula": "NaTl2SnBr5", "space_group": "Cmc2_1", "property": "Mössbauer parameters", "of": {"nucleus": "119Sn"}, "method": {"name": "r²SCAN+rVV10", "program": "dft", "known_error": "In our tests its isomer shifts missed 27 measured ones by 0.12 mm/s on average, and its splittings were typically a quarter off, and too large for tin(II)."}, "notes": ["The parameters are for atoms at rest. Velocities are for the γ ray of 23.87 keV. The splitting has the sign of eQVzz, for the excited level's tabulated quadrupole moment Q of −132 mb (Stone, IAEA, INDC(NDS)-0833, 2021).", "The isomer shift is against CaSnO₃ or SnO₂, from the density at the nucleus by a straight line that is fitted to the measured shifts of 27 sites. How well it ranks similar crystals hasn't been tested.", "Spin–orbit coupling is left out, which can move the gradients at and beside Tl and Sn. In our tests it moved some heavy elements' by next to nothing, and Bi's in Bi₂Se₃ by over half.", "Where the asymmetry is near 1, the signs and Vzz's axis say little.", "The remaining notes are on the crystal's structure and ground state.", "Without spin–orbit coupling, the gap in r²SCAN+rVV10 of a halide of Tl or Pb is typically about 10% too narrow."], "values": {"sites": {"Sn": {"isomer_shift_mm_per_s": 4.15, "quadrupole_splitting_mm_per_s": 0.5, "Vzz_1e21_V_per_m2": 5.29, "asymmetry": 0.98}}}, "structure": {"cell": {"a": 4.465, "b": 18.742, "c": 14.048}, "sites": [["Na", "4a", 0, 0.2188, 0], ["Tl", "4a", 0, 0.1114, 0.3397], ["Tl", "4a", 0, 0.1489, 0.72], ["Sn", "4a", 0, 0.467, 0.5696], ["Br", "4a", 0, 0.0671, 0.9484], ["Br", "4a", 0, 0.278, 0.3583], ["Br", "4a", 0, 0.3232, 0.6408], ["Br", "4a", 0, 0.3722, 0.017], ["Br", "4a", 0, 0.4862, 0.2607]], "relaxed_in": "r²SCAN+rVV10", "starting_structure": "a calculated one from the Alexandria database"}, "ground_state": {"method": "r²SCAN+rVV10", "program": "dft", "energy_above_hull_meV_per_atom": 70, "magnetic_order": "none"}, "notes_on_the_results": {"notes": ["At Sn the asymmetry is so near 1 that the quadrupole splitting and Vzz have no sign.", "By Löwdin's projections, Sn's valence shell holds 1.95 s and 1.46 p electrons, of which the p orbital along the axis of Vzz holds 0.45 electrons, and the two across it 0.50 each on average. These counts move charge from anions to cations, so they compare only between sites with like neighbours, and to about 0.03 electron. In our tests an imbalance of under 0.2 electron followed the gradient poorly. In a few test crystals an s electron was worth about +3.6 mm/s of shift, and a p electron −0.4."]}, "run_times": {"this_property": ["r²SCAN+rVV10 single point with electric field gradients (18 atoms, 80 k-points): 28 s on 16 vCPUs (Intel Xeon).", "r²SCAN+rVV10 single point (18 atoms, 80 k-points): 38 s on 16 vCPUs (Intel Xeon).", "Together these used 18 vCPU-minutes."]}}